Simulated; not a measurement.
{"material": "amorphous Si₀.₇Sn₀.₃O₂ on GaN", "family": "amorphous insulators on GaN and silicon carbide", "design": {"channel": "GaN", "host": "Si", "guest": "Sn", "share": 0.3, "nitrogen": 0}, "what": "one periodic stack of amorphous Si₀.₇Sn₀.₃O₂ and GaN(0001), with two interfaces", "formula": "Ga120Sn12H18N120O89Si28", "method": "Quenched from the melt with the learned potential PET-MAD, and partly relaxed in r²SCAN with the channel's inner planes held. The barriers use this stack's line-up, HSE06 edges for the channel, and dielectric-dependent PBE0 edges for the vibrating glass. The channel is two mirrored halves, whose backs are capped with hydrogen and face each other across a gap.", "check_against_measurements": {"summary": "Barriers for holes were compared with 18 photoemission values from three groups, mostly of simple oxides on GaN. A change of insulator within one group's values was 0.63 eV off, against 1.03 eV for predicting no change, but among the metal oxides alone it was hardly better than predicting no change. Barriers for electrons failed the same check (1.6 eV off, no better than no change), and oxynitrides, the interface's own dipole and the other properties are unchecked.", "properties": {"barrier for holes": {"bar": "missed, with an error in a change of 0.63 eV, where 0.5 was allowed and predicting no change gives 1.03", "least_change_taken_as_resolved": "0.65 eV"}}, "failed": {"barrier for electrons": "an error in a change of 1.63 eV, against a bar of 0.50 and 1.60 for predicting no change"}}, "known_limit": "Against 12 measured cases on GaN and SiC, ten of this method's conduction edges were within about 0.8 eV, as often high as low. MgO's was about 3 eV too low, and that of an oxide of Al and Ti 1.5 eV too high. So a change in the barrier for electrons between insulators was no better than predicting none.", "caveats": ["By our own rule, a cell is partly crystallised if its cations' strongest Bragg peak is over half a perfect crystal's. Glassy ones have 0.15 to 0.4 of it, and some lie between.", "The hybrid's gaps of these glasses can miss those of real films by about 2 eV either way. Silica's is 9.9 eV against a measured 8.9 (Afanas'ev and Stesmans, 2000), and MgO's barriers on GaN are 2.3 eV for holes and 0.1 for electrons, against a measured 1.2 and 2.8 (Supardan and colleagues, 2019)."], "against_photoemission": "This very pair wasn't compared. In the check's SiO₂ on GaN, the barrier for holes is within 0.1 eV of the median of 2 series of measurements (whose values span 1.2 eV). This design may miss by another amount.", "quench_ps": 13.8, "partly_crystallised": false, "strongest_bragg_peak_of_the_cations": 0.189, "barriers_ev": {"electrons": 0.944, "holes": 2.749}, "r2scan_gap_at_one_k_point_ev": 0.017, "largest_force_left_ev_angstrom": 0.057, "structure_from_learned_potential": {"lattice_angstrom": [[9.567, 5.524, 0.0], [-9.567, 5.524, 0.0], [0.0, 0.0, 48.876]], "sites_fractional": [["Ga", 0.0176, 0.5009, 0.5768], ["Ga", 0.1699, 0.8426, 0.5727], ["Ga", 0.9986, 0.0035, 0.574], ["Ga", 0.165, 0.3455, 0.581], ["Ga", 0.3158, 0.653, 0.575], ["Ga", 0.3302, 0.1674, 0.5738], ["Ga", 0.5079, 0.5031, 0.5764], ["Ga", 0.6653, 0.8331, 0.5735], ["Ga", 0.4894, 0.9849, 0.5742], ["Ga", 0.6591, 0.3259, 0.5731], ["Ga", 0.8392, 0.667, 0.5741], ["Ga", 0.8296, 0.1644, 0.5721], ["N", 0.1635, 0.6758, 0.5597], ["N", 0.3361, 0.0052, 0.5598], ["N", 0.1653, 0.1695, 0.5617], ["N", 0.3402, 0.4962, 0.5624], ["N", 0.4914, 0.8204, 0.5604], ["N", 0.5009, 0.3351, 0.5608], ["N", 0.6738, 0.6689, 0.5615], ["N", 0.8314, 0.0001, 0.5602], ["N", 0.6563, 0.1577, 0.5607], ["N", 0.8353, 0.495, 0.5636], ["N", 0.9977, 0.8336, 0.5599], ["N", 0.9974, 0.3296, 0.561], ["Ga", 0.1664, 0.6678, 0.5209], ["Ga", 0.3339, 0.0009, 0.5208], ["Ga", 0.1663, 0.168, 0.5223], ["Ga", 0.3338, 0.4982, 0.5226], ["Ga", 0.4981, 0.8309, 0.5213], ["Ga", 0.4996, 0.3338, 0.5212], ["Ga", 0.6674, 0.6666, 0.5216], ["Ga", 0.8336, 0.9999, 0.5209], ["Ga", 0.6647, 0.1649, 0.521], ["Ga", 0.8349, 0.4996, 0.5222], ["Ga", 0.9998, 0.8335, 0.5209], ["Ga", 0.0015, 0.3336, 0.5218], ["N", 0.0, 0.5, 0.5078], ["N", 0.1667, 0.8333, 0.5078], ["N", 0.0, 0.0, 0.5078], ["N", 0.1667, 0.3333, 0.5078], ["N", 0.3333, 0.6667, 0.5078], ["N", 0.3333, 0.1667, 0.5078], ["N", 0.5, 0.5, 0.5078], ["N", 0.6667, 0.8333, 0.5078], ["N", 0.5, 0.0, 0.5078], ["N", 0.6667, 0.3333, 0.5078], ["N", 0.8333, 0.6667, 0.5078], ["N", 0.8333, 0.1667, 0.5078], ["Ga", 0.0, 0.5, 0.4678], ["Ga", 0.1667, 0.8333, 0.4678], ["Ga", 0.0, 0.0, 0.4678], ["Ga", 0.1667, 0.3333, 0.4678], ["Ga", 0.3333, 0.6667, 0.4678], ["Ga", 0.3333, 0.1667, 0.4678], ["Ga", 0.5, 0.5, 0.4678], ["Ga", 0.6667, 0.8333, 0.4678], ["Ga", 0.5, 0.0, 0.4678], ["Ga", 0.6667, 0.3333, 0.4678], ["Ga", 0.8333, 0.6667, 0.4678], ["Ga", 0.8333, 0.1667, 0.4678], ["N", 0.1667, 0.6667, 0.4547], ["N", 0.3333, 1.0, 0.4547], ["N", 0.1667, 0.1667, 0.4547], ["N", 0.3333, 0.5, 0.4547], ["N", 0.5, 0.8333, 0.4547], ["N", 0.5, 0.3333, 0.4547], ["N", 0.6667, 0.6667, 0.4547], ["N", 0.8333, 1.0, 0.4547], ["N", 0.6667, 0.1667, 0.4547], ["N", 0.8333, 0.5, 0.4547], ["N", 0.0, 0.8333, 0.4547], ["N", 1.0, 0.3333, 0.4547], ["Ga", 0.1667, 0.6667, 0.4146], ["Ga", 0.3333, 1.0, 0.4146], ["Ga", 0.1667, 0.1667, 0.4146], ["Ga", 0.3333, 0.5, 0.4146], ["Ga", 0.5, 0.8333, 0.4146], ["Ga", 0.5, 0.3333, 0.4146], ["Ga", 0.6667, 0.6667, 0.4146], ["Ga", 0.8333, 1.0, 0.4146], ["Ga", 0.6667, 0.1667, 0.4146], ["Ga", 0.8333, 0.5, 0.4146], ["Ga", 0.0, 0.8333, 0.4146], ["Ga", 1.0, 0.3333, 0.4146], ["N", 0.0, 0.5, 0.4015], ["N", 0.1667, 0.8333, 0.4015], ["N", 0.0, 0.0, 0.4015], ["N", 0.1667, 0.3333, 0.4015], ["N", 0.3333, 0.6667, 0.4015], ["N", 0.3333, 0.1667, 0.4015], ["N", 0.5, 0.5, 0.4015], ["N", 0.6667, 0.8333, 0.4015], ["N", 0.5, 0.0, 0.4015], ["N", 0.6667, 0.3333, 0.4015], ["N", 0.8333, 0.6667, 0.4015], ["N", 0.8333, 0.1667, 0.4015], ["Ga", 0.0, 0.5, 0.3615], ["Ga", 0.1667, 0.8333, 0.3615], ["Ga", 0.0, 0.0, 0.3615], ["Ga", 0.1667, 0.3333, 0.3615], ["Ga", 0.3333, 0.6667, 0.3615], ["Ga", 0.3333, 0.1667, 0.3615], ["Ga", 0.5, 0.5, 0.3615], ["Ga", 0.6667, 0.8333, 0.3615], ["Ga", 0.5, 0.0, 0.3615], ["Ga", 0.6667, 0.3333, 0.3615], ["Ga", 0.8333, 0.6667, 0.3615], ["Ga", 0.8333, 0.1667, 0.3615], ["N", 0.1667, 0.6667, 0.3484], ["N", 0.3333, 1.0, 0.3484], ["N", 0.1667, 0.1667, 0.3484], ["N", 0.3333, 0.5, 0.3484], ["N", 0.5, 0.8333, 0.3484], ["N", 0.5, 0.3333, 0.3484], ["N", 0.6667, 0.6667, 0.3484], ["N", 0.8333, 1.0, 0.3484], ["N", 0.6667, 0.1667, 0.3484], ["N", 0.8333, 0.5, 0.3484], ["N", 0.0, 0.8333, 0.3484], ["N", 1.0, 0.3333, 0.3484], ["H", 0.3333, 1.0, 0.3275], ["H", 0.1667, 0.1667, 0.3275], ["H", 0.3333, 0.5, 0.3275], ["H", 0.5, 0.8333, 0.3275], ["H", 0.6667, 0.6667, 0.3275], ["H", 0.6667, 0.1667, 0.3275], ["H", 0.8333, 0.5, 0.3275], ["H", 0.0, 0.8333, 0.3275], ["H", 1.0, 0.3333, 0.3275], ["Ga", 0.0053, 0.5095, 0.0029], ["Ga", 0.169, 0.8368, 0.9981], ["Ga", 0.0042, 0.0046, 0.9986], ["Ga", 0.1631, 0.3311, 0.9972], ["Ga", 0.3326, 0.6694, 0.0008], ["Ga", 0.334, 0.1675, 0.9995], ["Ga", 0.4966, 0.4995, 0.9997], ["Ga", 0.6731, 0.8377, 0.9988], ["Ga", 0.5073, 0.9959, 0.9976], ["Ga", 0.6558, 0.3295, 0.0024], ["Ga", 0.8328, 0.6666, 0.0029], ["Ga", 0.8347, 0.1844, 0.9969], ["N", 0.1708, 0.6753, 0.0145], ["N", 0.3403, 0.9995, 0.0119], ["N", 0.1672, 0.1697, 0.0131], ["N", 0.3269, 0.499, 0.0124], ["N", 0.5045, 0.8299, 0.0135], ["N", 0.493, 0.3336, 0.0144], ["N", 0.6644, 0.6673, 0.0137], ["N", 0.8374, 0.0115, 0.0101], ["N", 0.6663, 0.1667, 0.013], ["N", 0.8303, 0.4973, 0.0144], ["N", 0.0018, 0.8353, 0.0132], ["N", 0.0023, 0.3394, 0.0133], ["Ga", 0.1679, 0.6688, 0.0536], ["Ga", 0.3349, 0.9996, 0.0519], ["Ga", 0.167, 0.1676, 0.0524], ["Ga", 0.3316, 0.4992, 0.0523], ["Ga", 0.5009, 0.8331, 0.0527], ["Ga", 0.4983, 0.3332, 0.0535], ["Ga", 0.6653, 0.6666, 0.0531], ["Ga", 0.8343, 0.0022, 0.0515], ["Ga", 0.6669, 0.1656, 0.0526], ["Ga", 0.8328, 0.4993, 0.0537], ["Ga", 0.0015, 0.8343, 0.0528], ["Ga", 0.0006, 0.3332, 0.0527], ["N", 0.0, 0.5, 0.0662], ["N", 0.1667, 0.8333, 0.0662], ["N", 0.0, 0.0, 0.0662], ["N", 0.1667, 0.3333, 0.0662], ["N", 0.3333, 0.6667, 0.0662], ["N", 0.3333, 0.1667, 0.0662], ["N", 0.5, 0.5, 0.0662], ["N", 0.6667, 0.8333, 0.0662], ["N", 0.5, 0.0, 0.0662], ["N", 0.6667, 0.3333, 0.0662], ["N", 0.8333, 0.6667, 0.0662], ["N", 0.8333, 0.1667, 0.0662], ["Ga", 0.0, 0.5, 0.1063], ["Ga", 0.1667, 0.8333, 0.1063], ["Ga", 0.0, 0.0, 0.1063], ["Ga", 0.1667, 0.3333, 0.1063], ["Ga", 0.3333, 0.6667, 0.1063], ["Ga", 0.3333, 0.1667, 0.1063], ["Ga", 0.5, 0.5, 0.1063], ["Ga", 0.6667, 0.8333, 0.1063], ["Ga", 0.5, 0.0, 0.1063], ["Ga", 0.6667, 0.3333, 0.1063], ["Ga", 0.8333, 0.6667, 0.1063], ["Ga", 0.8333, 0.1667, 0.1063], ["N", 0.1667, 0.6667, 0.1194], ["N", 0.3333, 1.0, 0.1194], ["N", 0.1667, 0.1667, 0.1194], ["N", 0.3333, 0.5, 0.1194], ["N", 0.5, 0.8333, 0.1194], ["N", 0.5, 0.3333, 0.1194], ["N", 0.6667, 0.6667, 0.1194], ["N", 0.8333, 1.0, 0.1194], ["N", 0.6667, 0.1667, 0.1194], ["N", 0.8333, 0.5, 0.1194], ["N", 0.0, 0.8333, 0.1194], ["N", 1.0, 0.3333, 0.1194], ["Ga", 0.1667, 0.6667, 0.1594], ["Ga", 0.3333, 1.0, 0.1594], ["Ga", 0.1667, 0.1667, 0.1594], ["Ga", 0.3333, 0.5, 0.1594], ["Ga", 0.5, 0.8333, 0.1594], ["Ga", 0.5, 0.3333, 0.1594], ["Ga", 0.6667, 0.6667, 0.1594], ["Ga", 0.8333, 1.0, 0.1594], ["Ga", 0.6667, 0.1667, 0.1594], ["Ga", 0.8333, 0.5, 0.1594], ["Ga", 0.0, 0.8333, 0.1594], ["Ga", 1.0, 0.3333, 0.1594], ["N", 0.0, 0.5, 0.1725], ["N", 0.1667, 0.8333, 0.1725], ["N", 0.0, 0.0, 0.1725], ["N", 0.1667, 0.3333, 0.1725], ["N", 0.3333, 0.6667, 0.1725], ["N", 0.3333, 0.1667, 0.1725], ["N", 0.5, 0.5, 0.1725], ["N", 0.6667, 0.8333, 0.1725], ["N", 0.5, 0.0, 0.1725], ["N", 0.6667, 0.3333, 0.1725], ["N", 0.8333, 0.6667, 0.1725], ["N", 0.8333, 0.1667, 0.1725], ["Ga", 0.0, 0.5, 0.2125], ["Ga", 0.1667, 0.8333, 0.2125], ["Ga", 0.0, 0.0, 0.2125], ["Ga", 0.1667, 0.3333, 0.2125], ["Ga", 0.3333, 0.6667, 0.2125], ["Ga", 0.3333, 0.1667, 0.2125], ["Ga", 0.5, 0.5, 0.2125], ["Ga", 0.6667, 0.8333, 0.2125], ["Ga", 0.5, 0.0, 0.2125], ["Ga", 0.6667, 0.3333, 0.2125], ["Ga", 0.8333, 0.6667, 0.2125], ["Ga", 0.8333, 0.1667, 0.2125], ["N", 0.1667, 0.6667, 0.2256], ["N", 0.3333, 1.0, 0.2256], ["N", 0.1667, 0.1667, 0.2256], ["N", 0.3333, 0.5, 0.2256], ["N", 0.5, 0.8333, 0.2256], ["N", 0.5, 0.3333, 0.2256], ["N", 0.6667, 0.6667, 0.2256], ["N", 0.8333, 1.0, 0.2256], ["N", 0.6667, 0.1667, 0.2256], ["N", 0.8333, 0.5, 0.2256], ["N", 0.0, 0.8333, 0.2256], ["N", 1.0, 0.3333, 0.2256], ["H", 0.3333, 1.0, 0.2465], ["H", 0.1667, 0.1667, 0.2465], ["H", 0.3333, 0.5, 0.2465], ["H", 0.5, 0.8333, 0.2465], ["H", 0.6667, 0.6667, 0.2465], ["H", 0.6667, 0.1667, 0.2465], ["H", 0.8333, 0.5, 0.2465], ["H", 0.0, 0.8333, 0.2465], ["H", 1.0, 0.3333, 0.2465], ["Si", 0.4782, 0.5202, 0.9326], ["Si", 0.2674, 0.4696, 0.8445], ["O", 0.022, 0.5668, 0.7406], ["O", 0.4824, 0.6939, 0.767], ["O", 0.1073, 0.2923, 0.9611], ["O", 0.114, 0.7858, 0.7009], ["O", 0.4208, 0.8472, 0.863], ["O", 0.1676, 0.8812, 0.6089], ["O", 0.5855, 0.9828, 0.9652], ["O", 0.3443, 0.6263, 0.8314], ["Si", 0.9195, 0.6752, 0.9039], ["Si", 0.1724, 0.0105, 0.9496], ["O", 0.5657, 0.0754, 0.8943], ["Sn", 0.7508, 0.083, 0.8967], ["O", 0.8951, 0.925, 0.704], ["O", 0.8089, 0.0867, 0.7928], ["Sn", 0.5178, 0.8215, 0.9392], ["O", 0.4519, 0.4736, 0.9641], ["O", 0.7915, 0.4702, 0.7759], ["O", 0.6379, 0.3327, 0.9656], ["O", 0.4813, 0.3182, 0.6562], ["Si", 0.1219, 0.7666, 0.8172], ["O", 0.6972, 0.8067, 0.9612], ["O", 0.2032, 0.1773, 0.7694], ["O", 0.306, 0.325, 0.7232], ["O", 0.4541, 0.0748, 0.6485], ["O", 0.011, 0.2769, 0.6598], ["Sn", 0.642, 0.6817, 0.7476], ["O", 0.0844, 0.4757, 0.9282], ["O", 0.0264, 0.9867, 0.9623], ["O", 0.0111, 0.5831, 0.9678], ["Si", 0.7304, 0.0837, 0.7642], ["O", 0.8859, 0.4403, 0.6184], ["O", 0.2532, 0.3637, 0.8208], ["O", 0.9709, 0.412, 0.8114], ["O", 0.7593, 0.2342, 0.6573], ["O", 0.0063, 0.6949, 0.7934], ["Si", 0.2261, 0.0658, 0.8854], ["O", 0.6237, 0.2716, 0.6147], ["O", 0.3409, 0.2166, 0.8735], ["O", 0.8495, 0.8628, 0.8377], ["O", 0.805, 0.64, 0.9657], ["Sn", 0.9384, 0.4196, 0.7701], ["O", 0.8188, 0.022, 0.6509], ["O", 0.8599, 0.6637, 0.8733], ["O", 0.3542, 0.1825, 0.6106], ["O", 0.765, 0.6985, 0.7806], ["Sn", 0.114, 0.2536, 0.7937], ["O", 0.3766, 0.4689, 0.8663], ["O", 0.1146, 0.4404, 0.856], ["Si", 0.8794, 0.0478, 0.719], ["O", 0.0906, 0.6531, 0.8407], ["O", 0.0356, 0.8596, 0.6554], ["O", 0.1246, 0.2461, 0.6137], ["Si", 0.0202, 0.9672, 0.8378], ["O", 0.8732, 0.2955, 0.962], ["O", 0.173, 0.5202, 0.5986], ["O", 0.6574, 0.8547, 0.6092], ["O", 0.8024, 0.2391, 0.753], ["Sn", 0.174, 0.6831, 0.9376], ["Si", 0.7662, 0.7279, 0.9434], ["Si", 0.4685, 0.209, 0.6327], ["O", 0.0318, 0.1584, 0.7307], ["O", 0.4241, 0.9051, 0.6079], ["Si", 0.1418, 0.2731, 0.6458], ["O", 0.5559, 0.8726, 0.8171], ["O", 0.6434, 0.6108, 0.9253], ["O", 0.3286, 0.72, 0.9647], ["Si", 0.4146, 0.9382, 0.8889], ["O", 0.3086, 0.1376, 0.9634], ["O", 0.4198, 0.6248, 0.9256], ["Sn", 0.6049, 0.5526, 0.6506], ["O", 0.8289, 0.5127, 0.9144], ["O", 0.1982, 0.0556, 0.7204], ["O", 0.8958, 0.7885, 0.9218], ["O", 0.2833, 0.415, 0.6544], ["O", 0.7946, 0.0973, 0.8578], ["O", 0.2054, 0.635, 0.6993], ["O", 0.2884, 0.8149, 0.6567], ["Si", 0.7659, 0.5189, 0.8562], ["Si", 0.4304, 0.9211, 0.6405], ["O", 0.1772, 0.8631, 0.9589], ["O", 0.0933, 0.3756, 0.7682], ["Sn", 0.4185, 0.8241, 0.7716], ["Si", 0.445, 0.3808, 0.8793], ["Si", 0.1632, 0.7114, 0.6754], ["O", 0.1689, 0.1616, 0.6677], ["O", 0.9623, 0.9471, 0.6097], ["Si", 0.9, 0.5685, 0.638], ["O", 0.4297, 0.3901, 0.912], ["O", 0.3657, 0.8393, 0.9166], ["Si", 0.0073, 0.3198, 0.941], ["O", 0.5283, 0.5278, 0.6879], ["O", 0.9248, 0.2086, 0.9161], ["Sn", 0.7676, 0.9788, 0.8266], ["O", 0.828, 0.1294, 0.6989], ["O", 0.0199, 0.0915, 0.8194], ["O", 0.5705, 0.5154, 0.6112], ["O", 0.5505, 0.8953, 0.6533], ["Si", 0.1513, 0.6899, 0.7257], ["O", 0.7665, 0.5233, 0.6561], ["O", 0.5626, 0.0172, 0.7668], ["O", 0.0823, 0.7217, 0.9068], ["Si", 0.8515, 0.1622, 0.6668], ["Si", 0.4068, 0.7899, 0.8329], ["Sn", 0.8197, 0.4569, 0.9516], ["Si", 0.7701, 0.2762, 0.6256], ["Si", 0.1865, 0.1794, 0.7367], ["O", 0.696, 0.7555, 0.6547], ["Si", 0.828, 0.6072, 0.7934], ["O", 0.9121, 0.687, 0.6148], ["O", 0.0825, 0.017, 0.8683], ["O", 0.6035, 0.4335, 0.8673], ["Sn", 0.0769, 0.9648, 0.689], ["O", 0.2984, 0.8153, 0.8095], ["O", 0.1847, 0.0445, 0.9172], ["Si", 0.0279, 0.861, 0.6226], ["O", 0.296, 0.9708, 0.8789], ["O", 0.805, 0.1775, 0.6084], ["O", 0.8561, 0.4353, 0.8578], ["O", 0.7705, 0.5643, 0.8246], ["Si", 0.6805, 0.8788, 0.6412], ["O", 0.1165, 0.9047, 0.8257], ["O", 0.2712, 0.798, 0.7461], ["O", 0.6699, 0.8965, 0.9114], ["Si", 0.0029, 0.4788, 0.8416], ["O", 0.7617, 0.9818, 0.7434], ["O", 0.0361, 0.6097, 0.656], ["Sn", 0.356, 0.3491, 0.6846]]}, "structure_after_r2scan": {"lattice_angstrom": [[9.567, 5.524, 0.0], [-9.567, 5.524, 0.0], [0.0, 0.0, 48.876]], "sites_fractional": [["Ga", 0.0161, 0.5003, 0.5766], ["Ga", 0.1713, 0.8429, 0.5729], ["Ga", 0.9994, 0.0027, 0.5741], ["Ga", 0.1668, 0.3466, 0.581], ["Ga", 0.3191, 0.6546, 0.5748], ["Ga", 0.3325, 0.1687, 0.5742], ["Ga", 0.5095, 0.5032, 0.5766], ["Ga", 0.6661, 0.8325, 0.5735], ["Ga", 0.4913, 0.9859, 0.5741], ["Ga", 0.6603, 0.3256, 0.5731], ["Ga", 0.8396, 0.666, 0.5739], ["Ga", 0.8306, 0.1641, 0.572], ["N", 0.1639, 0.6752, 0.5597], ["N", 0.3364, 0.0049, 0.5599], ["N", 0.1662, 0.1681, 0.5619], ["N", 0.3411, 0.4963, 0.5626], ["N", 0.4924, 0.8209, 0.5605], ["N", 0.5019, 0.3349, 0.561], ["N", 0.6743, 0.6682, 0.5616], ["N", 0.8321, 0.9991, 0.5603], ["N", 0.6575, 0.158, 0.5607], ["N", 0.836, 0.4945, 0.5635], ["N", 0.999, 0.8327, 0.5599], ["N", 0.999, 0.3297, 0.5611], ["Ga", 0.1666, 0.6675, 0.5206], ["Ga", 0.334, 0.001, 0.5207], ["Ga", 0.1665, 0.1678, 0.5221], ["Ga", 0.334, 0.4981, 0.5224], ["Ga", 0.4983, 0.8311, 0.5211], ["Ga", 0.4998, 0.3339, 0.5212], ["Ga", 0.6673, 0.6664, 0.5215], ["Ga", 0.8336, 0.9997, 0.5208], ["Ga", 0.6647, 0.165, 0.5209], ["Ga", 0.8346, 0.4995, 0.5219], ["Ga", 0.9997, 0.8333, 0.5207], ["Ga", 0.0015, 0.3334, 0.5216], ["N", 0.0, 0.5, 0.5078], ["N", 0.1667, 0.8333, 0.5078], ["N", 0.0, 0.0, 0.5078], ["N", 0.1667, 0.3333, 0.5078], ["N", 0.3333, 0.6667, 0.5078], ["N", 0.3333, 0.1667, 0.5078], ["N", 0.5, 0.5, 0.5078], ["N", 0.6667, 0.8333, 0.5078], ["N", 0.5, 0.0, 0.5078], ["N", 0.6667, 0.3333, 0.5078], ["N", 0.8333, 0.6667, 0.5078], ["N", 0.8333, 0.1667, 0.5078], ["Ga", 0.0, 0.5, 0.4678], ["Ga", 0.1667, 0.8333, 0.4678], ["Ga", 0.0, 0.0, 0.4678], ["Ga", 0.1667, 0.3333, 0.4678], ["Ga", 0.3333, 0.6667, 0.4678], ["Ga", 0.3333, 0.1667, 0.4678], ["Ga", 0.5, 0.5, 0.4678], ["Ga", 0.6667, 0.8333, 0.4678], ["Ga", 0.5, 0.0, 0.4678], ["Ga", 0.6667, 0.3333, 0.4678], ["Ga", 0.8333, 0.6667, 0.4678], ["Ga", 0.8333, 0.1667, 0.4678], ["N", 0.1667, 0.6667, 0.4547], ["N", 0.3333, 1.0, 0.4547], ["N", 0.1667, 0.1667, 0.4547], ["N", 0.3333, 0.5, 0.4547], ["N", 0.5, 0.8333, 0.4547], ["N", 0.5, 0.3333, 0.4547], ["N", 0.6667, 0.6667, 0.4547], ["N", 0.8333, 1.0, 0.4547], ["N", 0.6667, 0.1667, 0.4547], ["N", 0.8333, 0.5, 0.4547], ["N", 0.0, 0.8333, 0.4547], ["N", 1.0, 0.3333, 0.4547], ["Ga", 0.1667, 0.6667, 0.4146], ["Ga", 0.3333, 1.0, 0.4146], ["Ga", 0.1667, 0.1667, 0.4146], ["Ga", 0.3333, 0.5, 0.4146], ["Ga", 0.5, 0.8333, 0.4146], ["Ga", 0.5, 0.3333, 0.4146], ["Ga", 0.6667, 0.6667, 0.4146], ["Ga", 0.8333, 1.0, 0.4146], ["Ga", 0.6667, 0.1667, 0.4146], ["Ga", 0.8333, 0.5, 0.4146], ["Ga", 0.0, 0.8333, 0.4146], ["Ga", 1.0, 0.3333, 0.4146], ["N", 0.0, 0.5, 0.4015], ["N", 0.1667, 0.8333, 0.4015], ["N", 0.0, 0.0, 0.4015], ["N", 0.1667, 0.3333, 0.4015], ["N", 0.3333, 0.6667, 0.4015], ["N", 0.3333, 0.1667, 0.4015], ["N", 0.5, 0.5, 0.4015], ["N", 0.6667, 0.8333, 0.4015], ["N", 0.5, 0.0, 0.4015], ["N", 0.6667, 0.3333, 0.4015], ["N", 0.8333, 0.6667, 0.4015], ["N", 0.8333, 0.1667, 0.4015], ["Ga", 0.0, 0.5, 0.3615], ["Ga", 0.1667, 0.8333, 0.3615], ["Ga", 0.0, 0.0, 0.3615], ["Ga", 0.1667, 0.3333, 0.3615], ["Ga", 0.3333, 0.6667, 0.3615], ["Ga", 0.3333, 0.1667, 0.3615], ["Ga", 0.5, 0.5, 0.3615], ["Ga", 0.6667, 0.8333, 0.3615], ["Ga", 0.5, 0.0, 0.3615], ["Ga", 0.6667, 0.3333, 0.3615], ["Ga", 0.8333, 0.6667, 0.3615], ["Ga", 0.8333, 0.1667, 0.3615], ["N", 0.1667, 0.6667, 0.3484], ["N", 0.3333, 1.0, 0.3484], ["N", 0.1667, 0.1667, 0.3484], ["N", 0.3333, 0.5, 0.3484], ["N", 0.5, 0.8333, 0.3484], ["N", 0.5, 0.3333, 0.3484], ["N", 0.6667, 0.6667, 0.3484], ["N", 0.8333, 1.0, 0.3484], ["N", 0.6667, 0.1667, 0.3484], ["N", 0.8333, 0.5, 0.3484], ["N", 0.0, 0.8333, 0.3484], ["N", 1.0, 0.3333, 0.3484], ["H", 0.3333, 1.0, 0.3275], ["H", 0.1667, 0.1667, 0.3275], ["H", 0.3333, 0.5, 0.3275], ["H", 0.5, 0.8333, 0.3275], ["H", 0.6667, 0.6667, 0.3275], ["H", 0.6667, 0.1667, 0.3275], ["H", 0.8333, 0.5, 0.3275], ["H", 0.0, 0.8333, 0.3275], ["H", 1.0, 0.3333, 0.3275], ["Ga", 0.0059, 0.5107, 0.0028], ["Ga", 0.1688, 0.8375, 0.9982], ["Ga", 0.0043, 0.005, 0.9986], ["Ga", 0.1621, 0.3312, 0.9972], ["Ga", 0.3325, 0.6706, 0.0007], ["Ga", 0.3334, 0.1674, 0.9996], ["Ga", 0.4957, 0.4994, 0.9997], ["Ga", 0.6736, 0.8372, 0.9989], ["Ga", 0.5077, 0.9969, 0.9976], ["Ga", 0.6561, 0.3303, 0.0023], ["Ga", 0.8327, 0.6673, 0.0029], ["Ga", 0.8352, 0.1851, 0.9971], ["N", 0.1711, 0.6764, 0.0144], ["N", 0.34, 0.9997, 0.0119], ["N", 0.1669, 0.1703, 0.013], ["N", 0.3265, 0.4995, 0.0121], ["N", 0.505, 0.8306, 0.0132], ["N", 0.4928, 0.3338, 0.0142], ["N", 0.6638, 0.6668, 0.0136], ["N", 0.8373, 0.0115, 0.0101], ["N", 0.6663, 0.1673, 0.0129], ["N", 0.8304, 0.498, 0.0142], ["N", 0.0017, 0.8357, 0.0131], ["N", 0.0023, 0.3403, 0.0132], ["Ga", 0.1679, 0.669, 0.0536], ["Ga", 0.3347, 0.9996, 0.052], ["Ga", 0.1668, 0.1677, 0.0525], ["Ga", 0.3314, 0.4992, 0.0523], ["Ga", 0.5008, 0.8332, 0.0528], ["Ga", 0.4982, 0.3332, 0.0535], ["Ga", 0.6652, 0.6665, 0.0532], ["Ga", 0.8342, 0.0023, 0.0516], ["Ga", 0.6667, 0.1658, 0.0527], ["Ga", 0.8328, 0.4994, 0.0537], ["Ga", 0.0014, 0.8344, 0.0529], ["Ga", 0.0006, 0.3334, 0.0528], ["N", 0.0, 0.5, 0.0662], ["N", 0.1667, 0.8333, 0.0662], ["N", 0.0, 0.0, 0.0662], ["N", 0.1667, 0.3333, 0.0662], ["N", 0.3333, 0.6667, 0.0662], ["N", 0.3333, 0.1667, 0.0662], ["N", 0.5, 0.5, 0.0662], ["N", 0.6667, 0.8333, 0.0662], ["N", 0.5, 0.0, 0.0662], ["N", 0.6667, 0.3333, 0.0662], ["N", 0.8333, 0.6667, 0.0662], ["N", 0.8333, 0.1667, 0.0662], ["Ga", 0.0, 0.5, 0.1063], ["Ga", 0.1667, 0.8333, 0.1063], ["Ga", 0.0, 0.0, 0.1063], ["Ga", 0.1667, 0.3333, 0.1063], ["Ga", 0.3333, 0.6667, 0.1063], ["Ga", 0.3333, 0.1667, 0.1063], ["Ga", 0.5, 0.5, 0.1063], ["Ga", 0.6667, 0.8333, 0.1063], ["Ga", 0.5, 0.0, 0.1063], ["Ga", 0.6667, 0.3333, 0.1063], ["Ga", 0.8333, 0.6667, 0.1063], ["Ga", 0.8333, 0.1667, 0.1063], ["N", 0.1667, 0.6667, 0.1194], ["N", 0.3333, 1.0, 0.1194], ["N", 0.1667, 0.1667, 0.1194], ["N", 0.3333, 0.5, 0.1194], ["N", 0.5, 0.8333, 0.1194], ["N", 0.5, 0.3333, 0.1194], ["N", 0.6667, 0.6667, 0.1194], ["N", 0.8333, 1.0, 0.1194], ["N", 0.6667, 0.1667, 0.1194], ["N", 0.8333, 0.5, 0.1194], ["N", 0.0, 0.8333, 0.1194], ["N", 1.0, 0.3333, 0.1194], ["Ga", 0.1667, 0.6667, 0.1594], ["Ga", 0.3333, 1.0, 0.1594], ["Ga", 0.1667, 0.1667, 0.1594], ["Ga", 0.3333, 0.5, 0.1594], ["Ga", 0.5, 0.8333, 0.1594], ["Ga", 0.5, 0.3333, 0.1594], ["Ga", 0.6667, 0.6667, 0.1594], ["Ga", 0.8333, 1.0, 0.1594], ["Ga", 0.6667, 0.1667, 0.1594], ["Ga", 0.8333, 0.5, 0.1594], ["Ga", 0.0, 0.8333, 0.1594], ["Ga", 1.0, 0.3333, 0.1594], ["N", 0.0, 0.5, 0.1725], ["N", 0.1667, 0.8333, 0.1725], ["N", 0.0, 0.0, 0.1725], ["N", 0.1667, 0.3333, 0.1725], ["N", 0.3333, 0.6667, 0.1725], ["N", 0.3333, 0.1667, 0.1725], ["N", 0.5, 0.5, 0.1725], ["N", 0.6667, 0.8333, 0.1725], ["N", 0.5, 0.0, 0.1725], ["N", 0.6667, 0.3333, 0.1725], ["N", 0.8333, 0.6667, 0.1725], ["N", 0.8333, 0.1667, 0.1725], ["Ga", 0.0, 0.5, 0.2125], ["Ga", 0.1667, 0.8333, 0.2125], ["Ga", 0.0, 0.0, 0.2125], ["Ga", 0.1667, 0.3333, 0.2125], ["Ga", 0.3333, 0.6667, 0.2125], ["Ga", 0.3333, 0.1667, 0.2125], ["Ga", 0.5, 0.5, 0.2125], ["Ga", 0.6667, 0.8333, 0.2125], ["Ga", 0.5, 0.0, 0.2125], ["Ga", 0.6667, 0.3333, 0.2125], ["Ga", 0.8333, 0.6667, 0.2125], ["Ga", 0.8333, 0.1667, 0.2125], ["N", 0.1667, 0.6667, 0.2256], ["N", 0.3333, 1.0, 0.2256], ["N", 0.1667, 0.1667, 0.2256], ["N", 0.3333, 0.5, 0.2256], ["N", 0.5, 0.8333, 0.2256], ["N", 0.5, 0.3333, 0.2256], ["N", 0.6667, 0.6667, 0.2256], ["N", 0.8333, 1.0, 0.2256], ["N", 0.6667, 0.1667, 0.2256], ["N", 0.8333, 0.5, 0.2256], ["N", 0.0, 0.8333, 0.2256], ["N", 1.0, 0.3333, 0.2256], ["H", 0.3333, 1.0, 0.2465], ["H", 0.1667, 0.1667, 0.2465], ["H", 0.3333, 0.5, 0.2465], ["H", 0.5, 0.8333, 0.2465], ["H", 0.6667, 0.6667, 0.2465], ["H", 0.6667, 0.1667, 0.2465], ["H", 0.8333, 0.5, 0.2465], ["H", 0.0, 0.8333, 0.2465], ["H", 1.0, 0.3333, 0.2465], ["Si", 0.4777, 0.519, 0.9323], ["Si", 0.2638, 0.4708, 0.8441], ["O", 0.0251, 0.5681, 0.7406], ["O", 0.4918, 0.6986, 0.7648], ["O", 0.1047, 0.2922, 0.9611], ["O", 0.1189, 0.7846, 0.701], ["O", 0.425, 0.8532, 0.8625], ["O", 0.1688, 0.8766, 0.6092], ["O", 0.5793, 0.9845, 0.9643], ["O", 0.3401, 0.6283, 0.8314], ["Si", 0.9165, 0.6743, 0.9035], ["Si", 0.1713, 0.0101, 0.9494], ["O", 0.5624, 0.0769, 0.8949], ["Sn", 0.7463, 0.0824, 0.8968], ["O", 0.8973, 0.9198, 0.7045], ["O", 0.8066, 0.0861, 0.7927], ["Sn", 0.5151, 0.8216, 0.9392], ["O", 0.453, 0.4714, 0.9638], ["O", 0.7913, 0.4702, 0.775], ["O", 0.6386, 0.3346, 0.9654], ["O", 0.4844, 0.3168, 0.6566], ["Si", 0.1198, 0.7685, 0.8167], ["O", 0.6952, 0.8066, 0.961], ["O", 0.1981, 0.1719, 0.7695], ["O", 0.3121, 0.3197, 0.7237], ["O", 0.4573, 0.0741, 0.6493], ["O", 0.0137, 0.2713, 0.6604], ["Sn", 0.6542, 0.6973, 0.7459], ["O", 0.0843, 0.4761, 0.9279], ["O", 0.0256, 0.9869, 0.9622], ["O", 0.0119, 0.584, 0.9676], ["Si", 0.733, 0.0836, 0.7635], ["O", 0.8888, 0.4398, 0.6186], ["O", 0.2541, 0.369, 0.8199], ["O", 0.9687, 0.4152, 0.8106], ["O", 0.7631, 0.2326, 0.6573], ["O", 0.0059, 0.6969, 0.7925], ["Si", 0.2236, 0.0648, 0.8851], ["O", 0.6259, 0.2707, 0.6151], ["O", 0.3365, 0.2163, 0.873], ["O", 0.8464, 0.8637, 0.837], ["O", 0.8048, 0.6413, 0.9656], ["Sn", 0.9383, 0.4189, 0.7694], ["O", 0.8201, 0.0191, 0.6501], ["O", 0.8559, 0.6631, 0.8729], ["O", 0.3561, 0.1778, 0.6109], ["O", 0.7678, 0.7009, 0.7789], ["Sn", 0.1141, 0.253, 0.7936], ["O", 0.3714, 0.4684, 0.866], ["O", 0.1101, 0.4401, 0.8552], ["Si", 0.8828, 0.0454, 0.7185], ["O", 0.087, 0.6544, 0.8401], ["O", 0.0364, 0.8573, 0.6556], ["O", 0.1345, 0.2537, 0.6142], ["Si", 0.0176, 0.968, 0.8378], ["O", 0.8719, 0.2968, 0.9618], ["O", 0.1735, 0.5237, 0.5985], ["O", 0.6546, 0.8454, 0.6094], ["O", 0.8039, 0.2383, 0.7521], ["Sn", 0.1718, 0.6832, 0.9372], ["Si", 0.7653, 0.7285, 0.9433], ["Si", 0.4714, 0.2074, 0.633], ["O", 0.0363, 0.1596, 0.729], ["O", 0.4295, 0.9085, 0.6081], ["Si", 0.1475, 0.2728, 0.6466], ["O", 0.5496, 0.8703, 0.8156], ["O", 0.6424, 0.6114, 0.9251], ["O", 0.3262, 0.7175, 0.9643], ["Si", 0.4125, 0.9387, 0.8887], ["O", 0.3069, 0.1378, 0.9635], ["O", 0.4187, 0.6235, 0.9258], ["Sn", 0.6081, 0.5507, 0.6509], ["O", 0.8259, 0.5116, 0.9141], ["O", 0.1973, 0.0489, 0.7212], ["O", 0.8934, 0.7878, 0.9214], ["O", 0.286, 0.4155, 0.6562], ["O", 0.7867, 0.0948, 0.8577], ["O", 0.2085, 0.6321, 0.6993], ["O", 0.2912, 0.8135, 0.6567], ["Si", 0.7625, 0.5201, 0.8552], ["Si", 0.4334, 0.921, 0.6409], ["O", 0.1766, 0.8635, 0.9588], ["O", 0.0919, 0.3729, 0.7678], ["Sn", 0.4243, 0.8253, 0.7721], ["Si", 0.4413, 0.3808, 0.8786], ["Si", 0.1667, 0.709, 0.6756], ["O", 0.1749, 0.1594, 0.6678], ["O", 0.9684, 0.949, 0.6099], ["Si", 0.9028, 0.568, 0.6382], ["O", 0.429, 0.3906, 0.9113], ["O", 0.3626, 0.8361, 0.9159], ["Si", 0.0053, 0.3202, 0.9408], ["O", 0.534, 0.5265, 0.6887], ["O", 0.9206, 0.209, 0.9159], ["Sn", 0.7627, 0.9784, 0.8264], ["O", 0.8245, 0.1199, 0.6984], ["O", 0.0199, 0.0953, 0.82], ["O", 0.5683, 0.5119, 0.6118], ["O", 0.5526, 0.8935, 0.6535], ["Si", 0.1563, 0.689, 0.7257], ["O", 0.7695, 0.5221, 0.6564], ["O", 0.565, 0.0162, 0.765], ["O", 0.0793, 0.7204, 0.9063], ["Si", 0.853, 0.1579, 0.6665], ["Si", 0.4024, 0.7917, 0.8326], ["Sn", 0.8208, 0.459, 0.9515], ["Si", 0.7728, 0.2757, 0.6257], ["Si", 0.1877, 0.1756, 0.7367], ["O", 0.6967, 0.753, 0.6553], ["Si", 0.829, 0.6077, 0.7924], ["O", 0.9133, 0.6858, 0.615], ["O", 0.0783, 0.0135, 0.8684], ["O", 0.5995, 0.4346, 0.8661], ["Sn", 0.0803, 0.9624, 0.6891], ["O", 0.2954, 0.8169, 0.8093], ["O", 0.1849, 0.0448, 0.9171], ["Si", 0.03, 0.8592, 0.6228], ["O", 0.2933, 0.9698, 0.8785], ["O", 0.8072, 0.1773, 0.6083], ["O", 0.8518, 0.4356, 0.8567], ["O", 0.77, 0.5681, 0.8236], ["Si", 0.6807, 0.8749, 0.6413], ["O", 0.1128, 0.9056, 0.8251], ["O", 0.2771, 0.7947, 0.7463], ["O", 0.665, 0.895, 0.9109], ["Si", 0.9998, 0.4802, 0.8408], ["O", 0.7686, 0.9805, 0.7437], ["O", 0.0388, 0.6084, 0.6562], ["Sn", 0.3616, 0.3473, 0.6853]]}, "definitions": "The barrier for holes is the channel's valence edge less the insulator's, and that for electrons is the insulator's conduction edge less the channel's. By our own rule, the glass's valence edge passes over one filled level for every 20 anions, which in oxides usually puts it 0.2 to 0.7 eV under the highest, and with nitrogen can put it further. Its conduction edge passes over up to as many empty levels that are spread over fewer than ten atoms.", "run_times": ["r²SCAN and HSE06 on the channel's crystal (4 atoms): 11 s on 16 vCPUs (Intel Xeon).", "melt, quench and vibrations of the glass with PET-MAD, 6 runs (111 atoms): 986 to 2,793 s each on 4 vCPUs (AMD EPYC, Intel Xeon).", "r²SCAN relaxation of the glass in the DFT code, 6 runs (111 atoms): 178 to 680 s each on 16 vCPUs (AMD EPYC, Intel Xeon).", "levels of the glass in the DFT code, once with HSE06 and twice with dielectric-dependent PBE0, 6 runs (111 atoms): 250 to 629 s each on 16 vCPUs (AMD EPYC, Intel Xeon).", "melt and quench of the insulator on the channel with PET-MAD, 10 runs (297 atoms): 581 to 1,803 s each on 16 vCPUs (AMD EPYC, Intel Xeon).", "r²SCAN relaxation of the stack in the DFT code, 10 runs (387 atoms): 450 to 1,264 s each on 16 vCPUs (AMD EPYC, Intel Xeon)."]}